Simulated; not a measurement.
{"formula": "Na4PbSi2S6", "space_group": "C2", "property": "refractive index and optical absorption", "method": {"name": "r²SCAN by independent particles, moved to HSE06's gap, without excitons, local fields, phonons or spin–orbit coupling", "program": "dft", "known_error": "In our tests on 54 crystals with direct gaps over 1.2 eV, it missed the refractive index measured below the gap by 3% on average, while Abbe numbers were about a quarter too high, and absorption near the edge was often only half the measured."}, "notes": ["If p, d or f levels of Pb form a band edge, spin–orbit coupling mixes them, which can shrink the spread between polarisations.", "The onsets share the error of HSE06's gap. In our tests on 56 compounds of Tl, Pb or Bi, HSE06 without spin–orbit coupling missed the measured gap by 0.5 eV on average, and was usually too wide.", "Coordinates of k are in the reciprocal axes of the conventional cell.", "The remaining notes are on the crystal's structure and ground state.", "The gap in r²SCAN is typically 20 to 30% too narrow, by our tests.", "With spin–orbit coupling a gap in r²SCAN is usually too narrow, so it needn't be nearer the real one than the gap without."], "caution": "Some of these results are doubtful; see the notes after them.", "values": {"refractive_index_at_long_wavelengths": 2.25, "electronic_permittivity": 5.07, "refractive_index_at_589_nm": 2.37, "refractive_index_at_589_nm_by_polarisation": {"perpendicular to the ab plane": 2.3, "along b": 2.4, "along a": 2.41}, "birefringence_at_long_wavelengths": 0.094, "birefringence_at_589_nm": 0.11, "abbe_number": 14, "onset_of_direct_absorption_at_1_per_μm_eV": 3.57, "onset_above_band_gap_eV": 0.49, "onset_of_direct_absorption_at_10_per_μm_eV": 3.77, "direct_absorption_at_589_nm_per_μm": 0, "efficiency_of_an_ideal_solar_cell_0.5_μm_thick_by_direct_absorption_percent": 1.0}, "structure": {"cell": {"a": 6.771, "b": 11.683, "c": 7.647, "beta": 107.28}, "sites": [["Na", "2a", 0, 0, 0], ["Na", "2a", 0, 0.321, 0], ["Na", "2a", 0, 0.6447, 0], ["Na", "2b", 0, 0.4882, 0.5], ["Pb", "2b", 0, 0.1575, 0.5], ["Si", "4c", 0.0514, 0.8223, 0.659], ["S", "4c", 0.2184, 0.8237, 0.251], ["S", "4c", 0.2306, 0.6703, 0.7485], ["S", "4c", 0.2355, 0.9723, 0.75]], "relaxed_in": "r²SCAN", "starting_structure": "a calculated one from the Open Quantum Materials Database"}, "ground_state": {"method": "r²SCAN", "program": "dft", "energy_above_hull_meV_per_atom": 0, "magnetic_order": "none"}, "notes_on_the_results": {"notes": ["Every transition is moved up by 0.37 eV, which makes the least direct gap 3.40 eV, as in HSE06. The band gap in HSE06 is 3.07 eV, and without phonons nothing is absorbed between the two.", "The transition across r²SCAN's least direct gap, at the zone-boundary point k = (0, 0, 0.5), is allowed: its Kane energy 2|p|²/m is 1.31 eV, as a mean over polarisations.", "Some polarisation reaches 1 per μm at 3.42 eV, and at 3.70 eV all of them do, a spread of 0.28 eV. The first polarisation lies nearly perpendicular to the ab plane and the last along b, 90° apart.", "Up to 10 eV, the mean ε₂, smoothed by 0.1 eV, has peaks of 8.1 at 5.0 eV, 6.9 at 6.3 eV and 8.1 at 8.4 eV.", "Sunlight (AM1.5G) offers 1.5 mA/cm² above the band gap of 3.07 eV, of which a film 500 nm thick on a mirror, with no reflection at its front, absorbs 0.4 by direct transitions. With only the radiative loss of a perfect absorber with that gap, a film's efficiency would be 1.0%. With so indirect a gap a real film also absorbs with a phonon's help, as silicon does, and could be far more efficient.", "Spin–orbit coupling, which is left out, narrows the least direct gap by 0.45 eV, and may move the onsets by as much. A solar cell's efficiency could be far from this one."]}, "run_times": {"this_property": ["HSE06 single point with band energies (13 atoms, 36 k-points, bands at 6 k-points): 27 s on 16 vCPUs (AMD EPYC).", "r²SCAN single point with independent-particle optics (13 atoms, 63 k-points, 102 bands, k·p interpolation between the k-points): 33 s on 4 vCPUs (AMD EPYC).", "r²SCAN single point with independent-particle optics (13 atoms, 63 k-points, 1 k-point for the optics, 25 empty bands): 28 s on 4 vCPUs (Intel Xeon).", "Together these used 11 vCPU-minutes."]}}